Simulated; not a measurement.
{"formula": "Pd3AgB", "space_group": "Amm2", "property": "relaxed structure and formation energy", "method": {"name": "r²SCAN", "program": "dft", "known_error": "On alloys and other crystals with few anions or none in our tests, it missed measured formation enthalpies by 0.05 eV per atom and volumes by 1.5% on average. Its competing phases and elements may have used any of our builds. Put on one zero, their energies agreed within 0.13 meV per atom in nine of ten, but about one magnetic run in fifty ended in another state."}, "notes": ["A learned potential took the relaxation's first steps, and DFT finished it. No distortion of lower symmetry was looked for, except any that an order of spins or orbitals brings, so the crystal may be unstable against one.", "The hull is built from a list of measured and predicted phases of these elements, in the same method. Most of those were relaxed by a learned potential and then loosely by DFT, which in a few left the potential's cell as it was.", "In our tests the cohesive energies of 22 transition metals missed by 0.4 eV per atom on average, and a compound carries its elements' errors in proportion.", "The states at the Fermi level are averaged over about 0.1 eV.", "A label such as Pd1 counts that element's sites, in the structure's order.", "The formation energy is relative to fcc Pd (ferromagnetic in r²SCAN, unlike the real metal; the moments lower that metal by about 10 meV per Pd atom), fcc Ag and α-rhombohedral B.", "Our list of phases has no other structure of this formula, so none was compared."], "structure": {"cell": {"a": 2.997, "b": 5.697, "c": 8.304}, "sites": [["Pd", "2a", 0, 0, 0], ["Pd", "4e", 0.5, 0.2502, 0.2321], ["Ag", "2a", 0, 0, 0.4716], ["B", "2a", 0, 0, 0.7602]], "relaxed_in": "r²SCAN", "before_relaxation": {"source": "a calculated one from the Alexandria database", "space_group": "Amm2", "cell": {"a": 3.039, "b": 5.696, "c": 8.42}, "sites": [["Pd", "2a", 0, 0, 0], ["Pd", "4e", 0.5, 0.2489, 0.2353], ["Ag", "2a", 0, 0, 0.4769], ["B", "2a", 0, 0, 0.76]]}}, "values": {"formation_energy_eV_per_atom": -0.164, "energy_above_hull_meV_per_atom": 53, "cohesive_energy_eV_per_atom": 4.44, "band_gap_eV": 0.0, "states_at_fermi_level_per_eV_per_atom": 0.31, "unenhanced_sommerfeld_coefficient_mJ_per_K2_per_mol_of_atoms": 0.74, "density_g_per_cm3": 10.26, "volume_Å3_per_atom": 14.18, "magnetic_order": "none", "dimensions_of_bonding": 3, "is_polar": true, "nearest_neighbours_Å": {"Pd–B": 1.99, "Ag–B": 2.4}, "neighbours": {"Pd1": "1 B at 1.99 Å, 10 Pd (4 at 2.83, 2 at 3.00 and 4 at 3.04 Å) and 2 Ag at 2.86 Å", "Pd2": "2 B at 2.08 Å (92° apart), 8 Pd at 2.83 to 3.04 Å and 4 Ag (2 at 2.87 and 2 at 2.99 Å)", "Ag": "1 B at 2.40 Å, 10 Pd (2 at 2.86, 4 at 2.87 and 4 at 2.99 Å) and 2 Ag at 3.00 Å", "B": "5 Pd (1 at 1.99 and 4 at 2.08 Å) and 1 Ag at 2.40 Å [BPd₅Ag octahedron, angles 84 to 96°]"}, "lowest_mixture_of_other_formulas": [{"formula": "Pd3B", "space_group": "Pnma", "share_of_atoms": 0.533, "formation_energy_eV_per_atom": -0.266, "structure_is_from": "the Materials Project"}, {"formula": "PdAg3", "space_group": "P4/mmm", "share_of_atoms": 0.267, "formation_energy_eV_per_atom": -0.075, "structure_is_by_analogy": true}, {"formula": "Pd2B", "space_group": "Pnnm", "share_of_atoms": 0.2, "formation_energy_eV_per_atom": -0.277, "structure_is_from": "the Materials Project"}], "energy_above_that_mixture_meV_per_atom": 53}, "notes_on_the_results": {"notes": ["No lower state came from starting with parallel spins."]}, "run_times": {"relaxation_and_ground_state": ["The learned potential PET-MAD, first guess at the structure, which DFT may not use (5 atoms): 13 s on 4 vCPUs (AMD EPYC).", "r²SCAN single point, 5 runs (5 atoms): from 8 s (120 k-points, spin-polarised) to 18 s (1,300 k-points) on 4 vCPUs (AMD EPYC), summing to 61 s.", "r²SCAN relaxation (5 atoms, 540 k-points, 6 steps): 32 s on 4 vCPUs (Intel Xeon).", "r²SCAN single point with band energies (5 atoms, 672 k-points, bands at 478 k-points): 43 s on 4 vCPUs (Intel Xeon).", "Together these used 9.9 vCPU-minutes."]}}